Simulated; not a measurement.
{"formula": "Sn2O(SO4)", "space_group": "P-42_1c", "property": "point defect", "of": {"defect": "interstitial H"}, "method": {"name": "r²SCAN supercell at one k-point, searched from several starting structures in PBEsol, corrected for its size, and set against HSE06's band edges", "program": "VASP 6.6.1, with our DFT code for the band edges and the permittivity, and pydefect 0.10.1 for the correction", "known_error": "Hydrogen's levels were 0.07 eV from measured ones on average in eight semiconductors, though in wide gaps it came out deep where a shallow state is also seen; formation energies were 0.5 eV off for Schottky and Frenkel pairs, nearly all in halides, and a like calculation of neutral oxygen vacancies was 0.8 eV off."}, "notes": ["Charges from +1 to −1 were calculated, in a supercell of 128 atoms whose images lie 14.2 Å apart. There, at one mean-value k-point, away from Γ, VASP relaxed twelve defect structures with PBEsol, and then, with r²SCAN, the best at each charge that the defect held. A relaxation stops, often at its first step in the second functional, once it is predicted to gain under 4 meV more in the first or 8 meV in the second, and that gain is counted. One that runs out of steps may have up to 50 meV left. The size correction (after Kumagai and Oba) uses a static permittivity of 15.7 to 17.3 by axis.", "Only its likeliest places were calculated, so a lower one may have been missed. Only the nearest neighbours are listed, so longer bonds may be left out. HSE06 often makes so wide a gap too narrow, by a few tenths of an eV or, in the widest, by over 2 eV, so levels may lie further from one edge or both than is given, and one just inside the true gap may be missed. The edges' error also passes into the formation energies of charged states, and of those with a shallow or localised carrier.", "The remaining notes are on the crystal's structure and ground state.", "The gap in r²SCAN is typically 20 to 30% too narrow, by our tests."], "caution": "The crystal's structure or ground state is in some doubt; see the notes after the results.", "values": {"host_band_gap_eV": 4.59, "stable_charges": [1, -1], "transition_levels": [{"charges": "+1/-1", "above_valence_band_eV": 2.68, "below_conduction_band_eV": 1.91}], "formation_energy_with_fermi_level_at_valence_band_top_eV": {"+1": -0.57, "0": 2.64, "-1": 4.79}, "formation_energy_with_fermi_level_in_mid_gap_eV": 1.72, "growth_for_these_energies": {"favours_the_defect": "most", "chemical_potentials_from_elements_at_0_K_eV": {"H": -0.87}, "in_equilibrium_with": ["the phases into which the crystal would decompose, in its place", "elemental S", "solid SnO₂ from the Materials Project", "solid Sn(SO₄)₂ from the Materials Project", "solid Sn(SO₄)₂·2H₂O"]}}, "structure": {"cell": {"a": 10.979, "c": 8.974}, "sites": [["Sn", "8e", 0.005, 0.1618, 0.1337], ["Sn", "8e", 0.0154, 0.2896, 0.757], ["S", "8e", 0.2072, 0.7925, 0.5078], ["O", "8e", 0.0169, 0.1266, 0.8881], ["O", "8e", 0.102, 0.8322, 0.5989], ["O", "8e", 0.1521, 0.321, 0.438], ["O", "8e", 0.1583, 0.7151, 0.0055], ["O", "8e", 0.1653, 0.1871, 0.65]], "relaxed_in": "r²SCAN", "starting_structure": "a calculated one from the Materials Project"}, "ground_state": {"method": "r²SCAN", "program": "our DFT code", "energy_above_hull_meV_per_atom": 164, "magnetic_order": "none"}, "notes_on_the_results": {"notes": ["Aligned by the mean electrostatic potential, HSE06's valence-band top lies 0.38 eV below r²SCAN's, and its conduction-band bottom 0.27 eV above r²SCAN's, whose gap is 3.94 eV with the supercell's settings. These values leave out spin–orbit coupling, which narrows the ground state's gap by 0.02 eV. Unless it is said below, a deep level stays put while those edges move, so its depth changes by that edge's shift.", "The level (+1/−1) takes more than one electron at once (negative U), and there the charge 0 lies 0.53 eV higher.", "At a charge of +1, it has 1 O at 1.08 Å, and 2 O atoms have moved 1.4 to 1.5 Å towards it. At a charge of −1, it has 1 Sn at 1.88 Å.", "These energies put the crystal 164 meV per atom above its competing phases of other formulas, so it is taken as level with them, which narrows the chemical potentials' range or fixes them. From H₂ gas at 1000 K and 1 bar, whatever else that would form, H⁺ costs −0.73 eV with the Fermi level at the valence-band top.", "H₂ and O₂ are taken as no richer than at 1000 K and 1 bar, and all else is at 0 K. Steam and hydrogen's other gaseous compounds are counted only as solids at 0 K, so in a crystal that hydrogen reduces easily the true formation energy is higher. With the Fermi level less than 0.57 eV above the valence-band top its energy is below zero, so it would form until it had pushed the Fermi level back. No growth is in equilibrium with so unstable a crystal. Its own atoms' chemical potentials are on average 0.16 eV higher than those that are used, and one element's may be many times that, which would shift the formation energies, but not the levels.", "The remaining notes are on the crystal's structure and ground state.", "Learned potentials relaxed some other structures of this formula and put them higher, and DFT didn't calculate them, so one may still be lower."]}, "run_times": {"this_property": ["Our DFT code, r²SCAN single point, 2 runs (64 atoms): 30 s (3×3×3 k-mesh) and 2.2 min (54 k-points) on 4 vCPUs (Intel Xeon).", "Our DFT code, HSE06 single point (64 atoms, 4 k-points): 5.3 min on 32 vCPUs (Intel Xeon).", "Our DFT code, r²SCAN single point with band energies (64 atoms, 16 k-points, bands at 4 k-points): 25 s on 16 vCPUs (Intel Xeon).", "Our DFT code, r²SCAN DFPT Γ-point phonons, permittivity and Born charges with their ground state (64 atoms, 3×3×3 k-mesh, further k-points of its own for the field's response): 9.2 min on 16 vCPUs (AMD EPYC).", "pydefect, finite-size charge corrections, 12 runs: 2 s each on 4 vCPUs (AMD EPYC), summing to 24 s.", "Its runs, timed or not, include those on the perfect crystal, and any on an element, but not those behind its hull of competing phases."]}}